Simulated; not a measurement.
{"formula": "Zr2Ni2As3", "space_group": "C2/m", "property": "optical response and colour of a metal", "method": {"name": "r²SCAN", "program": "dft", "known_error": "In our tests on 21 metals, its reflectance near 633 nm missed the measured one by 4 percentage points in the median, but by 19 to 28 in copper, TiN and AuAl₂, and in an earlier test by 38 in VN."}, "notes": ["The spectrum is that of independent particles, without local fields or spin–orbit coupling. The free electrons' damping isn't calculated, but taken as 0.1 eV. The transitions between bands are smeared by 0.1 eV, and their lifetimes, which would smooth peaks and dips, are left out.", "A reflectance is a flat surface's at normal incidence, and the colour is that of its mirror reflection in daylight. They and ε are means over polarisations. The film is free-standing and has that mean ε, and the sunlight is AM1.5G. The sphere is far smaller than the wavelength, and a value for a range is a mean over photon energy.", "The lowest plasmon is taken as the first energy at which ε₁ rises through zero with an ε₂ under 2, or under 5 if that zero is sharp. The strongest peak of energy loss can lie far higher. Over 8 eV ε₁ often grazes zero, so the plasmon can be many eV wide, and another zero could have counted. Its energy hasn't been tested against measurement."], "values": {"unscreened_plasma_energy_of_free_electrons_eV": 2.41, "least_unscreened_plasma_energy_over_polarisations_eV": 2.17, "polarisation_of_plasmon_and_onset": "in the direction in which the crystal conducts best", "lowest_plasmon_eV": 19.02, "interband_onset_eV": null, "reflectance_percent": {"450 nm": 45, "550 nm": 47, "633 nm": 49, "650 nm": 49}, "permittivity_at_633_nm": {"ε1": 2.9, "ε2": 17}, "interband_ε2": {"0.5 eV": 55, "0.75 eV": 42, "1 eV": 37, "1.25 eV": 27, "1.5 eV": 22, "2 eV": 17, "3 eV": 14, "5 eV": 11}, "colour_CIELAB": {"L*": 74, "a*": 0, "b*": 2, "C*": 2}, "sunlight_absorbed_by_an_opaque_piece_percent": 47, "daylight_through_a_10_nm_film_percent": 27, "width_of_hyperbolic_range_eV": 0.0, "absorption_of_a_small_sphere_in_water_um2_per_um3": {"400 to 700 nm": 14, "700 to 1350 nm": 5.6}, "mean_interband_ε2_from_800_to_2500_nm": 35}, "structure": {"cell": {"a": 13.812, "b": 3.777, "c": 10.681, "beta": 122.97}, "sites": [["Zr", "4i", 0.0905, 0, 0.4399], ["Zr", "4i", 0.241, 0, 0.8485], ["Ni", "4i", 0.0953, 0, 0.1748], ["Ni", "4i", 0.4507, 0, 0.1857], ["As", "4i", 0.1054, 0, 0.9651], ["As", "4i", 0.3321, 0, 0.6753], ["As", "4i", 0.398, 0, 0.3572]], "relaxed_in": "r²SCAN", "starting_structure": "a calculated one from the Alexandria database"}, "ground_state": {"method": "r²SCAN", "program": "dft", "energy_above_hull_meV_per_atom": 37, "magnetic_order": "none"}, "notes_on_the_results": {"notes": ["The free electrons' plasma energy is 2.41 eV (2.6 along b, 2.5 at 9° from c and 2.2 nearly perpendicular to the bc plane). The plasmon is given for light polarised in the direction in which the crystal conducts best. That polarisation's ε₁ first rises through zero at 0.62 eV, but with an ε₂ of 51 that is too damped to count as a plasmon. The lowest zero that is sharp, or has little loss, is the plasmon at 19.02 eV.", "For light polarised in the direction in which the crystal conducts best, the ε₂ of the transitions between bands is already over 1 at 0.3 eV, the lowest energy that is looked at, so no onset is given. A clear window, in which it stays under 1 just above the plasmon, is looked for only where the plasmon lies under 5 eV.", "At 633 nm, by axis, ε is −0.34 + 17i nearly perpendicular to the ab plane, 4.4 + 18i along b and 4.6 + 17i at 7° from a. Depending on the polarisation, the reflectance runs from 47 to 52%, a contrast of 5 points.", "The absorption of a small sphere of it in water has no strong, clear peak between 0.5 and 5 eV, but rises to 44 μm² per μm³ by 5 eV. The sphere's plasmon needs ε₁ near −3.5 and a small ε₂.", "From 0.42 eV to 1.60 eV, ε₁ is negative for one polarisation and positive for another, and that is the widest of several such stretches. But to count as hyperbolic it has to be larger in size than ε₂ in both, and no such range is 0.05 eV wide. Within that stretch it comes nearest at 0.53 eV, where ε is −19 + 68i at 49° from c and 12 + 42i at 16° from a."]}, "run_times": {"this_property": ["r²SCAN single point with independent-particle optics (14 atoms, 288 k-points, 216 bands, k·p interpolation between the k-points): 94 s on 16 vCPUs (AMD EPYC)."]}}